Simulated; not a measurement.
{"formula": "KNaTe", "space_group": "Pnma", "property": "point defect", "of": {"defect": "Na on K's site"}, "method": {"name": "r²SCAN+rVV10 supercell at one k-point, searched from several starting structures in PBEsol, corrected for its size, and set against HSE06's band edges", "program": "VASP 6.6.1, with our DFT code for the band edges and the permittivity, and pydefect 0.10.1 for the correction", "known_error": "This sort of defect wasn't checked systematically, but donors' levels deeper than 0.1 eV were 0.4 eV from measured ones on average, and anion vacancies' 0.6 eV, and localised holes were up to 0.8 eV too deep; formation energies were 0.5 eV off for Schottky and Frenkel pairs, nearly all in halides, and a like calculation of neutral oxygen vacancies was 0.8 eV off."}, "notes": ["Charges from +2 to −2 were calculated, in a supercell of 48 atoms whose images lie 12.5 Å apart. There, at one k-point, VASP relaxed 15 defect structures with PBEsol, and then, with r²SCAN+rVV10, the best at each charge that the defect held. A relaxation stops, often at its first step in the second functional, once it is predicted to gain under 4 meV more in the first or 8 meV in the second, and that gain is counted. One that runs out of steps may have up to 50 meV left. The size correction (after Kumagai and Oba) uses a static permittivity of 7.4 to 8.1 by axis.", "The remaining notes are on the crystal's structure and ground state.", "The gap in r²SCAN+rVV10 is typically 20 to 30% too narrow, by our tests.", "With spin–orbit coupling a gap in r²SCAN+rVV10 is usually too narrow, so it needn't be nearer the real one than the gap without."], "caution": "Some of these results are doubtful; see the notes after them.", "structure": {"cell": {"a": 8.491, "b": 5.106, "c": 9.186}, "sites": [["K", "4c", 0.0113, 0.25, 0.1892], ["Na", "4c", 0.1473, 0.25, 0.5747], ["Te", "4c", 0.2767, 0.25, 0.8952]], "relaxed_in": "r²SCAN+rVV10", "starting_structure": "a measured one from the Crystallography Open Database"}, "values": {"host_band_gap_eV": 2.89, "stable_charges": [1, 0], "transition_levels": [{"charges": "+1/0", "above_valence_band_eV": 0.17, "below_conduction_band_eV": 2.72, "kind": "hole localised at the defect"}], "formation_energy_with_fermi_level_at_valence_band_top_eV": {"+1": -0.05, "0": 0.12}, "formation_energy_with_fermi_level_in_mid_gap_eV": 0.12, "growth_for_these_energies": {"favours_the_defect": "most", "chemical_potentials_from_elements_at_0_K_eV": {"Na": 0.0, "K": -0.31}, "in_equilibrium_with": ["solid Na₂Te from the Materials Project"]}, "opposite_growth": {"chemical_potentials_from_elements_at_0_K_eV": {"Na": -0.01, "K": 0.0}, "in_equilibrium_with": ["solid K₂Te from the Materials Project"], "adds_to_formation_energy_eV": 0.32}, "unpaired_electrons": {"+1": 1, "0": 0}, "capture_of_a_carrier": {"charge_before": 1, "captures": "electron", "zero_phonon_line_eV": 2.72, "relaxation_energy_eV": 0.4, "mean_phonon_energy_meV": 17, "huang_rhys_factor": 23.6, "classical_barrier_to_nonradiative_capture_eV": 3.38, "emission_peak_if_radiative_eV": 2.32, "emission_width_at_300_K_eV": 0.34}}, "ground_state": {"method": "r²SCAN+rVV10", "program": "our DFT code", "energy_above_hull_meV_per_atom": 0, "magnetic_order": "none"}, "notes_on_the_results": {"notes": ["Aligned by the mean electrostatic potential, HSE06's valence-band top lies 0.27 eV below r²SCAN+rVV10's, and its conduction-band bottom 0.04 eV below r²SCAN+rVV10's, whose gap is 2.66 eV with the supercell's settings. These values leave out spin–orbit coupling, which narrows the ground state's gap by 0.20 eV. Unless it is said below, a deep level stays put while those edges move, so its depth changes by that edge's shift.", "At the level (+1/0) the hole is localised on a single Te (one with 4 K and 5 Na neighbours). Its energy is taken from the orbital that it empties, in the distorted cell with that orbital filled, since r²SCAN would spread it out, and moves with the valence-band top from r²SCAN to HSE06.", "At a charge of 0, it has 5 Te at 3.22 to 3.64 Å and 6 Na at 3.67 to 3.94 Å, where K had 5 Te at 3.52 to 3.65 Å and 6 Na at 3.61 to 4.00 Å. At a charge of +1 the defect has the localised hole. 50% of its orbital is on one Te, with 26% in all on two more Te, up to 4.9 Å away. The first Te's 5 bonds to Na, of 3.08 to 3.60 Å, lengthen by between 0.03 and 0.33 Å, and its 4 bonds to K, of 3.51 to 3.71 Å, lengthen by between 0.02 and 0.07 Å.", "At a charge of +1 the defect can capture an electron from the conduction-band bottom, which frees 2.72 eV. The atoms then move, by 3.6 amu^½ Å in mass-weighted distance, and give 0.40 eV to phonons, so the emission peaks at 2.32 eV. Of that relaxation, 0.18 eV is the correction for the cell's size, mostly for the ions' polarisation beyond it. The motion and its forces are only those within the cell. By the forces that set off that motion, the phonons' mean energy is 17 meV, and so the Huang–Rhys factor is 24. That makes the band 0.19 eV wide at half its height in the cold, and 0.34 eV at 300 K. The two states' parabolas cross 3.4 eV up, which is the classical barrier to capture without light. Any error in HSE06's gap passes into these energies. Stiff modes rule the phonons' mean energy, so the Huang–Rhys factor is a lower bound. In our tests in GaN, this method's emission peaks were 0.15 to 0.9 eV too low.", "With the Fermi level at the valence-band top, the formation energy is 1.07 eV at a charge of +2. By these runs that charge is never stable, and in a larger cell the defect may not keep it.", "With the Fermi level less than 0.05 eV above the valence-band top its energy is below zero, so it would form until it had pushed the Fermi level back.", "An electron that might trap itself beside it wasn't sought. Places off the site weren't searched at a charge of 0, and so small an ion may lie lower at one. Only the nearest neighbours are listed, so longer bonds may be left out. HSE06 often makes so wide a gap too narrow, by a few tenths of an eV or, in the widest, by over 2 eV, so levels may lie further from one edge or both than is given, and one just inside the true gap may be missed. The edges' error also passes into the formation energies of charged states, and of those with a shallow or localised carrier.", "The remaining notes are on the crystal's structure and ground state.", "An estimate puts this formula's other structure higher. It rests on a stored DFT result in our DFT code's r²SCAN, shifted by a fit to the scale of our DFT code's r²SCAN+rVV10. Only the shift depends on a structure that a learned potential relaxed."]}, "run_times": {"this_property": ["Our DFT code, r²SCAN single point, 2 runs (12 atoms): 6 s (24 k-points) and 15 s (90 k-points) on 4 vCPUs (Intel Xeon).", "Our DFT code, r²SCAN single point with band energies (12 atoms, 24 k-points, bands at 54 k-points): 7 s on 16 vCPUs (Intel Xeon).", "Our DFT code, r²SCAN single point with band energies, 2 runs (12 atoms, bands at 4 k-points): 9 s (24 k-points) and 12 s (54 k-points) on 4 vCPUs (Intel Xeon).", "Our DFT code, HSE06 single point (12 atoms, 45 k-points): 58 s on 16 vCPUs (Intel Xeon).", "Our DFT code, r²SCAN DFPT Γ-point phonons, permittivity and Born charges with their ground state (12 atoms, 54 k-points, 360-point k-mesh for the field's response in a reduced basis): 7.0 min on 16 vCPUs (Intel Xeon).", "pydefect, finite-size charge corrections, 19 runs: 2 to 4 s each on 4 vCPUs, summing to 47 s.", "Its runs, timed or not, include those on the perfect crystal, and any on an element, but not those behind its hull of competing phases."]}}